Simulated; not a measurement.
{"title": "NH₂N(CH₃)₂(g) → NH₂* + N(CH₃)₂*, at the two atoms of one dimer (bare In and bare P) on InP(001)-2×4 with mixed dimers", "sort": "dissociative adsorption", "process": "epitaxy on InP from the vapour, or its doping, pretreatment or contamination", "equation": "NH₂N(CH₃)₂(g) → NH₂* + N(CH₃)₂*", "surface": "InP(001)-2×4 with mixed dimers: one In–P dimer on a whole layer of paired In atoms. It is clean. The site is the two atoms of one dimer (In and P), which are bare. In the equation, * marks a group on the surface.", "molecules": ["1,1-dimethylhydrazine"], "series": [{"series": "dissociative adsorption, as the reaction changes (crystal: InP; face: (001)-2×4 with mixed dimers; cover of the other sites: none; at the two atoms of one dimer (bare In and bare P))", "what_changes": "the reaction", "here": "NH₂N(CH₃)₂(g) → NH₂* + N(CH₃)₂*"}, {"series": "dissociative adsorption, as the face changes (reaction: NH₂N(CH₃)₂(g) → NH₂* + N(CH₃)₂*; crystal: InP; cover of the other sites: none)", "what_changes": "the face", "here": "(001)-2×4 with mixed dimers, at the two atoms of one dimer (bare In and bare P)"}], "method": {"slab": "The slab has 7 atomic layers, and was built at the bulk's r²SCAN+rVV10 lattice constants. Its lowest two layers are held, as is the underside's ending of H on three dangling bonds in four. The top's reconstruction and cover were chosen, and weren't tested against others. For this record DFT relaxed all but the 56 held atoms of the slab's 124 (In₅₀P₅₀H₂₄), in a periodic cell of 16.65 by 16.65 Å at 90° (2.77 nm²) that is 27.5 Å high. Any DFT that went into making the slab beforehand, as for its lattice constants, was done in our DFT code, another plane-wave PAW code.", "dft": "Plane-wave PAW DFT in VASP 6.6.1, with a cutoff of 500 eV, the single k-point (0.25, 0.25), Gaussian smearing of 0.02 eV and a dipole correction. Each gas is one molecule in a box, at the same cutoff. The PAW datasets are VASP's C_GW_new, H_GW, In_d, N_GW_new and P_h, whose projectors are applied in real space on slabs. Structures were converged on r²SCAN+rVV10's own forces, to 0.03 eV/Å unless a doubt says otherwise, by our optimiser, in which a learned potential only chooses the next point, or for some of this step's minima by a preconditioned L-BFGS on DFT's forces alone. Each energy is then a single point from a fresh start, with its total moment held at a whole number. Where a closed shell on a slab had orbitals that polarise easily, or a narrow gap, a start with opposed moments was tried too, and a triplet if that won, if the gap was narrow or, in r²SCAN+rVV10, if one atom had filled and empty levels close together. A molecule with a small gap was tried at other total moments. Other methods began from r²SCAN+rVV10's moments, and on a slab kept an open shell's total. The lowest state is given, and that search can miss a lower one. The values in HSE06-D3(BJ), rev-vdW-DF2 and RPBE are such single points on r²SCAN+rVV10's structures, and not those methods' own minima or saddles. RPBE has no dispersion term, so can put a state that dispersion binds, as it does a large adsorbed molecule, far too high. Short launches in RPBE start each run, seed its spins, and print the charges of r²SCAN+rVV10's orbitals, which they then hold still. Their energies and forces, of which VASP can warn, aren't used.", "search": "Paths were searched with the potential PET-MAD (PET-MAD-S 1.6, learned from r²SCAN without spin), with D3(BJ) added. From 2 choices of reacting atoms it relaxed 106 poses with the bonds half made, tried to climb from 16 of them to saddles, and drove the bonds from 10 other starts, and found 4 paths, repeats included. The choices were of these sorts: NH₂ goes to the In atom and N(CH₃)₂ to the P atom; NH₂ goes to the P atom and N(CH₃)₂ to the In atom. 2 of the lowest paths were then tried in DFT. The record gives one that runs downhill from the gas if there is one, and otherwise the lowest, preferring those without side reactions. Each saddle has a negative curvature in DFT, and was followed down on both sides. A lower path, or another reaction altogether, may exist. Any barrier between the gas and the path's start wasn't searched for in DFT.", "zero_point_terms": "They are harmonic, from the vibrations of 18 atoms at and around the reacting bonds, with all the others held. Each is for r²SCAN+rVV10's own states, and needn't suit a method whose value is between others. DFT's are from central differences of 0.03 Å, which soften the turning of an X–H, so that a free H₂'s or HF's reads up to about 200i cm⁻¹. "}, "known_errors": ["This sort of step missed our check against measurements. Against 3 measured activation energies of hydrides' and HCl's sticking on Si(001) and Ge(001), with zero-point terms added and the lowest of our mechanisms for each, r²SCAN+rVV10 was off by 0.33 eV on average (98% of their mean size), and too low in each. On the same structures the error was 0.26 eV (77%) in HSE06-D3(BJ), 0.21 eV (62%) in rev-vdW-DF2, 0.19 eV (57%) in RPBE. An apparent activation energy of sticking is only a rough measure of the saddle's energy from the gas. These checks, and any counts of repeated searches, are from calculations in our DFT code, another code. On our DFT code's structures for 81 cases, VASP's barriers and energies differed from that code's by a mean 0.016 eV in r²SCAN+rVV10 (1.4% of their mean size), by 0.009 eV or less in HSE06-D3(BJ) and RPBE (under 1%), and by 0.031 eV in rev-vdW-DF2 (3%). In the 38 quickest of 64 cases that were repeated whole, r²SCAN+rVV10's values differed by a median 0.013 eV (1%). But three of those searches ended with another path or site, and had values up to fourfold, or 1.5 eV, apart.", "In 94 random steps of this kind, a second search with two to four times the tries found a path more than 0.1 eV lower, or one with no barrier, in 6, where barriers averaged 1.0 eV. Six slower ones hadn't ended, and neither search can find a mechanism that wasn't among its routes.", "In our DFT code, a finer k-mesh moved barriers and reaction energies by under 0.01 eV on average (under 1%), and by 0.17 eV at most.", "Energies are electronic ones, extrapolated to no smearing, with no zero-point, thermal or entropy terms and no spin–orbit coupling. They hold for this slab and coverage, and the slab's size wasn't varied for this case."], "doubts": ["Some of these results are doubtful; see the notes after them."], "reacting_bonds": {"site_and_mechanism": "NH₂ goes to the P atom and N(CH₃)₂ to the In atom", "bonds_to_form": ["N125–P3", "N126–In2"], "bonds_to_break": ["N125–N126"]}, "outcome": "One saddle was found on the path.", "values": [{"quantity": "barrier"}, {"quantity": "saddle's energy from the gas"}, {"quantity": "reverse barrier"}, {"quantity": "adsorption energy", "definition": "The energy of the adsorbed complex less that of the reactants apart. It's negative where the gas binds, before it reacts. Only places near the reacting sites were searched.", "eV": {"r²SCAN+rVV10": -1.13, "HSE06-D3(BJ)": -1.07, "rev-vdW-DF2": -0.97, "RPBE": -0.38}, "agreement": "The slab's 3 methods with dispersion agree on the sign, and span 0.16 eV, or 14% of r²SCAN+rVV10's value. RPBE, without dispersion, has the same sign as r²SCAN+rVV10.", "zero_point_term_to_add_eV": {"r²SCAN+rVV10": 0.07}}, {"quantity": "reaction energy", "definition": "The energy of the path's end less that of the reactants apart. It's negative where the step releases energy. The product is the minimum in which this path ends, and may not be the lowest.", "eV": {"r²SCAN+rVV10": -1.4, "HSE06-D3(BJ)": -1.36, "rev-vdW-DF2": -1.24, "RPBE": -0.77}, "agreement": "The slab's 3 methods with dispersion agree on the sign, and span 0.16 eV, or 11% of r²SCAN+rVV10's value. RPBE, without dispersion, has the same sign as r²SCAN+rVV10.", "zero_point_term_to_add_eV": {"r²SCAN+rVV10": -0.05}}, {"quantity": "reaction energy to the lowest product found", "definition": "The same equation's energy, to the lowest product of a separate search over sites and conformers, which a learned potential proposed and DFT relaxed. No path to that product was calculated. This case's series take this value. Its route or site, before it relaxed: NH₂ goes to the In atom and N(CH₃)₂ to the P atom. In it In2 is bonded to N125, P3, In10 and In11; P3 is bonded to N126, In15, In14 and In2; N125 is bonded to H136, H135 and In2; N126 is bonded to C131, C127 and P3.", "eV": {"r²SCAN+rVV10": -1.64, "HSE06-D3(BJ)": -1.63, "rev-vdW-DF2": -1.47, "RPBE": -0.84}, "agreement": "The slab's 3 methods with dispersion agree on the sign, and span 0.17 eV, or 10% of r²SCAN+rVV10's value. RPBE, without dispersion, has the same sign as r²SCAN+rVV10."}], "notes": ["HSE06-D3(BJ)'s values, and any that build on them, are less sure for the saddle, where r²SCAN+rVV10's gap is under 0.3 eV, since exact exchange on so few k-points can open a false gap.", "HSE06-D3(BJ)'s exact exchange is on VASP's coarser grid (PRECFOCK = Fast). "], "states": {"about": "All of these are r²SCAN+rVV10's, unless a key names another method. An atom's number is its place in the cell, and a bonded neighbour is any atom within about 1.3 times the sum of the covalent radii, which at a saddle can be a mere contact. Energies count from the surface before the step, with any arriving gas far away. An imaginary wavenumber is from DFT's curvature along a direction that the optimiser's model gave, so its size is roughly a lower limit. An atom's moment is that within its Voronoi cell. A slab's gap and edges are those of the whole thin slab at its k-points, surface states and underside included, so they aren't the material's own. Those points omit Γ, so they can overstate even the slab's gap, and serve only to compare states. Where a molecule has no bound empty level, its LUMO is a state of its box. The dipole is the whole cell's, and is positive where its positive end is on top. Bader's charges are from VASP's smooth valence density, in basins that critic2 found, and in tests lay up to 0.23 e from those of our DFT code (about 6% of Si's, and 10% of H's). ", "in_order": [{"state": "the surface before the step", "is": "a minimum", "bonded_neighbours_Å": {"In2": "P3 2.56, In11 2.82, In10 2.83", "P3": "In15 2.56, In14 2.56, In2 2.56"}, "bader_charges_e": {"In2": 0.44, "P3": -0.8}, "gap_eV": {"r²SCAN+rVV10": 1.37, "HSE06-D3(BJ)": 1.69}, "band_edges_from_the_vacuum_eV": {"r²SCAN+rVV10": {"highest_filled": -4.67, "lowest_empty": -3.3}, "HSE06-D3(BJ)": {"highest_filled": -4.76, "lowest_empty": -3.08}}, "dipole_e_Å": 0.25}, {"state": "the arriving gas", "is": "a molecule of C₂H₈N₂", "lengths_Å": {"N125–N126": 1.43}, "bonded_neighbours_Å": {"N125": "H135 1.02, H136 1.03, N126 1.43", "N126": "N125 1.43, C127 1.45, C131 1.45"}, "bader_charges_e": {"N125": -0.8, "N126": -0.75}, "homo_lumo_gap_eV": {"r²SCAN+rVV10": 5.08, "HSE06-D3(BJ)": 5.55}}, {"state": "the adsorbed complex", "is": "a minimum off the path, the lowest that was found with the gas whole, which may lie at another site", "energy_eV": -1.13, "lengths_Å": {"N126–In2": 2.36, "C131–In2": 3.18}, "bonded_neighbours_Å": {"In2": "N126 2.36, P3 2.59, In11 2.82, In10 2.83", "C131": "H132 1.09, H134 1.09, H133 1.10, N126 1.47"}, "bader_charges_e": {"In2": 0.58, "N125": -0.81, "N126": -0.82, "C131": 0.3, "sum over the atoms from the gas": 0.09}, "gap_eV": {"r²SCAN+rVV10": 1.37, "HSE06-D3(BJ)": 1.7}, "dipole_e_Å": 0.79}, {"state": "the path's start", "is": "a minimum", "energy_eV": 1.0, "lengths_Å": {"N125–P3": 1.92, "N126–In2": 3.43, "N125–N126": 1.45}}, {"state": "the saddle", "is": "a saddle", "lengths_Å": {"N125–P3": 1.76, "N126–In2": 2.56, "N125–N126": 1.84}, "angles_deg": {"N126–N125–P3": 111, "N125–N126–In2": 91}, "imaginary_wavenumber_per_cm": 526, "bonded_neighbours_Å": {"In2": "N126 2.56, P3 2.72, In10 2.81, In11 2.81", "P3": "N125 1.76, In14 2.62, In2 2.72, In15 2.78", "N125": "H135 1.02, H136 1.02, P3 1.76", "N126": "C127 1.44, C131 1.44, In2 2.56"}, "bader_charges_e": {"In2": 0.46, "P3": 0.03, "N125": -1.26, "N126": -0.91, "sum over the atoms from the gas": -0.36}, "moments_muB": {"cell": 0.0, "N126": 0.29, "In16": -0.2, "N125": 0.13}, "gap_eV": {"r²SCAN+rVV10": 0.16, "HSE06-D3(BJ)": 0.34}, "dipole_e_Å": 1.44}, {"state": "the path's end", "is": "a minimum", "energy_eV": -1.4, "lengths_Å": {"N125–P3": 1.69, "N126–In2": 2.12, "N125–N126": 2.96}, "bonded_neighbours_Å": {"In2": "N126 2.12, P3 2.70, In10 2.82, In11 2.82", "P3": "N125 1.69, In15 2.61, In14 2.62, In2 2.70", "N125": "H135 1.01, H136 1.03, P3 1.69", "N126": "C131 1.45, C127 1.45, In2 2.12"}, "bader_charges_e": {"In2": 0.69, "P3": 0.21, "N125": -1.58, "N126": -1.21, "sum over the atoms from the gas": -1.19}, "gap_eV": {"r²SCAN+rVV10": 1.26, "HSE06-D3(BJ)": 1.66}, "dipole_e_Å": 0.34}]}, "structures": {"about": "Positions in Å of the reacting groups and the atoms that hold them, with the vacuum along +z. The slab is periodic in its plane, so two bonded atoms may be printed a cell apart. The minima and saddles are r²SCAN+rVV10's.", "the path's start": "In2 8.46 7.06 15.48; P3 8.32 9.71 15.24; In10 5.98 6.24 14.42; In11 10.92 6.32 14.34; In14 6.06 10.39 14.14; In15 10.85 10.33 14.45; N125 8.55 10.24 17.06; N126 8.16 9.28 18.07; C127 8.75 9.67 19.35; H128 8.49 8.92 20.09; H129 9.84 9.70 19.25; H130 8.38 10.65 19.69; C131 6.71 9.22 18.14; H132 6.44 8.45 18.86; H133 6.27 10.18 18.46; H134 6.31 8.94 17.16; H135 8.11 11.17 17.23; H136 9.57 10.37 17.13", "the saddle": "In2 8.46 7.04 15.55; P3 8.32 9.75 15.33; In10 6.03 6.25 14.38; In11 10.91 6.35 14.33; In14 6.05 10.36 14.16; In15 10.90 10.31 14.47; N125 8.33 9.81 17.09; N126 7.96 8.15 17.80; C127 8.78 7.99 18.97; H128 8.66 6.96 19.34; H129 9.84 8.12 18.72; H130 8.50 8.67 19.79; C131 6.54 8.18 18.06; H132 6.20 7.15 18.24; H133 6.28 8.80 18.93; H134 6.02 8.53 17.17; H135 7.65 10.42 17.55; H136 9.26 9.94 17.48", "the path's end": "In2 8.38 7.06 16.00; P3 8.41 9.73 15.60; In10 6.17 6.27 14.45; In11 10.63 6.31 14.47; In14 6.30 10.34 14.18; In15 10.50 10.34 14.16; N125 8.49 10.22 17.22; N126 8.24 7.39 18.09; C127 9.49 7.41 18.82; H128 9.93 6.40 18.98; H129 10.24 8.01 18.29; H130 9.35 7.85 19.81; C131 7.24 6.62 18.80; H132 7.54 5.58 18.99; H133 7.03 7.08 19.78; H134 6.30 6.60 18.24; H135 8.16 11.14 17.48; H136 8.17 9.46 17.84"}, "notes_on_the_results": {"doubts": ["The path's start lies 2.13 eV above the adsorbed complex. No path up to it was converged, so a higher saddle may lie there. Or a much easier way may start from that complex.", "The single point of the saddle, whose energy is the one used, lies 0.06 eV below the run that made its structure, so the two are probably in different electronic states."]}, "run_times": ["relaxations with the learned potential PET-MAD and D3(BJ) (124 atoms): 44 s on 8 vCPUs (AMD EPYC).", "search for the step's paths with the learned potential PET-MAD and D3(BJ) (136 atoms): 3,829 s on 16 vCPUs (AMD EPYC).", "r²SCAN+rVV10 relaxation in VASP, with the learned potential PET-MAD choosing the steps, 4 runs (124 to 136 atoms): 1,790 to 3,932 s each on 32 vCPUs (AMD EPYC).", "r²SCAN+rVV10 single point in VASP, after a rough start in RPBE, 10 runs (124 to 136 atoms): 1,047 to 10,062 s each on 32 vCPUs (AMD EPYC, Intel Xeon).", "r²SCAN+rVV10 relaxation of a molecule in VASP, with the learned potential PET-MAD choosing the steps (12 atoms): 266 s on 8 vCPUs (AMD EPYC).", "r²SCAN+rVV10 single point of a molecule in VASP, after a rough start in RPBE (12 atoms): 103 s on 8 vCPUs (AMD EPYC).", "r²SCAN+rVV10 search for saddles and their ends in VASP, with the learned potential PET-MAD choosing the steps, 2 runs (136 atoms): 75,530 to 86,988 s each on 32 vCPUs (AMD EPYC).", "rev-vdW-DF2 single point of a molecule in VASP, after a rough start in RPBE (12 atoms): 57 s on 8 vCPUs (AMD EPYC).", "RPBE single point of a molecule in VASP, after a rough start in RPBE (12 atoms): 34 s on 8 vCPUs (AMD EPYC).", "HSE06-D3(BJ) single point of a molecule in VASP, after a rough start in RPBE (12 atoms): 45 s on 8 vCPUs (AMD EPYC).", "rev-vdW-DF2 single point in VASP, after a rough start in RPBE, 5 runs (124 to 136 atoms): 795 to 3,296 s each on 32 vCPUs (AMD EPYC, Intel Xeon).", "RPBE single point in VASP, after a rough start in RPBE, 5 runs (124 to 136 atoms): 465 to 1,366 s each on 32 vCPUs (AMD EPYC, Intel Xeon).", "HSE06-D3(BJ) single point in VASP, after a rough start in RPBE, 5 runs (124 to 136 atoms): 3,435 to 37,401 s each on 32 vCPUs (AMD EPYC, Intel Xeon).", "r²SCAN+rVV10 force constants by finite differences in VASP, 4 runs (124 to 136 atoms): 14,140 to 65,768 s each on 32 vCPUs (AMD EPYC, Intel Xeon).", "r²SCAN+rVV10 force constants by finite differences in VASP (12 atoms): 2,396 s on 8 vCPUs (AMD EPYC).", "search for the lowest product with the learned potential PET-MAD and D3(BJ) (136 atoms): 367 s on 16 vCPUs (Intel Xeon 6975P-C).", "r²SCAN+rVV10 relaxation in VASP, by a preconditioned L-BFGS, 3 runs (136 atoms): 6,000 to 10,744 s each on 32 vCPUs (AMD EPYC, Intel Xeon)."]}